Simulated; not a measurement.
{"formula": "Tl3Ce3PaSe8", "space_group": "R-3m", "property": "relaxed structure and formation energy", "method": {"name": "r²SCAN+rVV10", "program": "dft", "known_error": "On compounds of Pa to Cm in our tests, with or without rVV10, it missed over 50 measured formation enthalpies by 0.07 to 0.08 eV per atom and 147 volumes by 2.2% on average. Its competing phases and elements may have used any of our builds. Put on one zero, their energies agreed within 0.13 meV per atom in nine of ten, but about one magnetic run in fifty ended in another state."}, "notes": ["A learned potential took the relaxation's first steps, and DFT finished it. No distortion of lower symmetry was looked for, except any that an order of spins or orbitals brings, so the crystal may be unstable against one.", "The values with spin–orbit coupling rest on a further run, with no atom moved and the spins started along c. All the others leave it out. With Pa to Cm we haven't tested the coupling's effect on the formation energy against measurement, and it can differ much between functionals and between programs.", "The hull is built from a list of measured and predicted phases of these elements, in the same method. Most of those were relaxed by a learned potential and then loosely by DFT, which in a few left the potential's cell as it was.", "In our tests the cohesive energies of Th to Cm missed by up to 1 eV per atom.", "Without spin–orbit coupling, which lowers free atoms of Tl, Pb, Bi and Po, the cohesive energy is too high.", "A label such as Se1 counts that element's sites, in the structure's order.", "The formation energy is relative to hcp Tl, fcc Ce, tetragonal Pa and trigonal Se.", "Our list of phases has no other structure of this formula, so none was compared.", "Few compounds of Pa have been made, so a missing competing phase is likelier than usual.", "r²SCAN leaves the 4f electron of trivalent Ce at the Fermi level, which can make an insulator a metal. A partly filled 4f shell has several states in r²SCAN, and a calculation can end in one that is up to 0.1 eV per atom above the lowest.", "A partly filled 5f shell has several states in r²SCAN, and a calculation can end in one that is up to 0.1 eV per atom above the lowest, with another gap and another ranking of the magnetic orders.", "The moments on protactinium are the spins alone, without the orbital moment, which opposes the spin and is usually as large or larger. The real moments on protactinium, and their order, may be quite different, or they may vanish.", "Protactinium has no stable isotope, so this crystal is radioactive.", "With spin–orbit coupling a gap in r²SCAN+rVV10 is usually too narrow, so it needn't be nearer the real one than the gap without.", "r²SCAN+rVV10 can choose the wrong magnetic order, or give one to a crystal that really has none.", "The moment on Ce is the spin alone, without the orbital moment, which opposes the spin and is usually larger."], "caution": "Some of these results are doubtful; see the notes after them.", "values": {"formation_energy_eV_per_atom": -1.568, "energy_above_hull_meV_per_atom": 34, "cohesive_energy_eV_per_atom": 4.81, "band_gap_eV": 0.62, "gap_is_direct": false, "least_direct_gap_eV": 0.66, "density_g_per_cm3": 6.42, "volume_Å3_per_atom": 32.72, "magnetic_order": "ferromagnetic", "kind_of_order_is_decided_in_this_method": false, "net_moment_μB_per_formula_unit": 4.0, "formation_energy_with_spin_orbit_eV_per_atom": -1.536, "band_gap_with_spin_orbit_eV": 0.43, "dimensions_of_bonding": 3, "is_polar": false, "nearest_neighbours_Å": {"Pa–Se": 2.88, "Ce–Se": 2.97, "Tl–Se": 3.31}, "neighbours": {"Tl": "6 Se (4 at 3.31 and 2 at 3.32 Å) [TlSe₆ octahedron, angles 78 to 102°]", "Ce": "6 Se (2 at 2.97 and 4 at 2.99 Å) [CeSe₆ octahedron, angles 83 to 97°]", "Pa": "6 Se at 2.88 Å [PaSe₆ octahedron]", "Se1": "3 Ce at 2.97 Å and 3 Tl at 3.32 Å", "Se2": "1 Pa at 2.88 Å, 2 Ce at 2.99 Å and 2 Tl at 3.31 Å"}, "lowest_mixture_of_other_formulas": [{"formula": "TlCeSe2", "space_group": "R-3m", "share_of_atoms": 0.444, "formation_energy_eV_per_atom": -1.577, "structure_is_by_analogy": true}, {"formula": "Ce2PaSe5", "space_group": "Pnma", "share_of_atoms": 0.356, "formation_energy_eV_per_atom": -2.037, "structure_is_by_analogy": true}, {"formula": "Tl4PaSe4", "space_group": "C2/m", "share_of_atoms": 0.2, "formation_energy_eV_per_atom": -0.884, "structure_is_from": "Alexandria"}], "energy_above_that_mixture_meV_per_atom": 34}, "structure": {"cell": {"a": 8.622, "c": 22.869}, "sites": [["Tl", "9d", 0.5, 0, 0.5], ["Ce", "9e", 0.5, 0, 0], ["Pa", "3a", 0, 0, 0], ["Se", "6c", 0, 0, 0.2627], ["Se", "18h", 0.1609, 0.8391, 0.0691]], "relaxed_in": "r²SCAN+rVV10", "before_relaxation": {"source": "a calculated one from the Alexandria database", "space_group": "R-3m", "cell": {"a": 8.602, "c": 23.366}, "sites": [["Tl", "9d", 0.5, 0, 0.5], ["Ce", "9e", 0.5, 0, 0], ["Pa", "3a", 0, 0, 0], ["Se", "6c", 0, 0, 0.2639], ["Se", "18h", 0.16, 0.84, 0.0676]]}}, "notes_on_the_results": {"notes": ["Another state ties with parallel spins, which are shown by convention.", "The lowest orders that were compared lie within 1 meV per magnetic atom of each other, so in this method the crystal would order only below about 10 K, if at all, unless other pairs of spins couple more strongly.", "Through its 6 Se, Tl shares edges with 4 Tl, 4 Ce and 2 Pa, and corners with 6 Ce. Through its 6 Se, Ce shares edges with 4 Tl, 4 Ce and 2 Pa, and corners with 6 Tl. Through its 6 Se, Pa shares edges with 6 Tl and 6 Ce.", "The magnetic order is undecided, since the lowest states are too close to rank with confidence.", "The gap depends on the order: in r²SCAN+rVV10 and on the same k-points, another state, with opposed spins and no net moment, has a gap that is 0.07 eV wider.", "The band gap is indirect, from the zone-boundary point k = (0, 0, 1.5) to the zone-boundary point k = (0.5, 0, 0.5). Both edges of the gap belong to the majority spin. The least direct gap within one spin lies at the zone-boundary point k = (0.5, 0, 0.5). r²SCAN puts the filled 5f levels of protactinium too high and the empty ones too low, so the real gap may be much wider than r²SCAN's. Here k is in the reciprocal axes of the conventional cell.", "Spin–orbit coupling changes the gap by at most a third, and on average narrows the direct gaps by under a third of the least one, so the bands are taken not to be inverted by it."]}, "run_times": {"relaxation_and_ground_state": ["The learned potential PET-MAD, first guess at the structure, which DFT may not use (15 atoms): 17 s on 4 vCPUs (AMD EPYC).", "r²SCAN+rVV10 single point (15 atoms, 25 k-points, spin-polarised): 4.0 min on 4 vCPUs (Intel Xeon).", "r²SCAN+rVV10 single point, 10 runs (spin-polarised): from 39 s (15 atoms, 4×4×4 k-mesh, light settings) to 6.9 min (30 atoms, 32 k-points, light settings) on 16 vCPUs (Intel Xeon), summing to 30 min.", "r²SCAN+rVV10 relaxation, 4 runs (spin-polarised): from 3.2 min (15 atoms, 108 k-points, 2 steps) to 28 min (30 atoms, 54 k-points, 2 steps) on 16 vCPUs (Intel Xeon), summing to 44 min.", "r²SCAN+rVV10 single point (15 atoms, 50 k-points, light settings): 13 s on 4 vCPUs (Intel Xeon).", "r²SCAN+rVV10 single point with band energies, 3 runs (15 atoms, spin-polarised): from 65 s (3×3×3 k-mesh, bands at 12 k-points) to 3.8 min (108 k-points, bands at 41 k-points) on 16 vCPUs (Intel Xeon), summing to 8.0 min.", "r²SCAN+rVV10+SOC single point with band energies, 2 runs (15 atoms, 3×3×3 k-mesh): 8.3 min (bands at 12 k-points) and 8.7 min (with a search for the band edges over many further k-points) on 16 vCPUs.", "Together these used 27 vCPU-hours."]}}